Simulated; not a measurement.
{"material": "Imm2 Cu₂SnTe₃(010) on Fm-3m NdSb(100)", "family": "joints between two conductors", "design": {"substrate": "NdSb", "film": "Cu2SnTe3", "fit": 1}, "method": "One abrupt interface between two stoichiometric slabs in vacuum, at 0 K, with the film strained to the substrate. Indices are on the axes of each space group's standard setting. Each crystal was relaxed beforehand in r²SCAN+rVV10 in VASP. The learned potential PET-MAD ranked its faces and endings, and with D3 chose the arrangement, and but for magnetic metals and some other magnets set the film's thinning and inner displacements and each slab's far face, which DFT holds as they are. r²SCAN+rVV10 in our DFT code (PAW, 480 eV, dipole correction) relaxed up to 6 Å on each side of the interface, and the same atoms of each slab alone, for up to three pairs of endings. The values are those of the pair with the highest work of separation less the cost of its two cuts, which is the potential's less what the bare slabs gain in DFT.", "check_against_measurements": {"summary": "The works were compared with published values for 30 pairs. The 6 pairs of solid elements, whose values rest on estimated surface energies, were 0.27 J/m² off (root mean square), but the 24 of a metal on a carbide, nitride or boride, mostly measured as liquid drops and then raised by 28% (the median by which the solid metals' calculated surface energies exceed their liquids' measured surface tensions), were 1.3 J/m² too high on average, and their differences hardly beat predicting none (1.15 against 1.26 J/m²). The work functions of 41 faces, nearly all of elements, were 0.31 eV off, and 0.11 eV too low on average. Works between other compounds, and the distance, are unchecked. About a fifth of the library was added after this comparison: most of its magnets, ordered alloys and semimetals, every crystal of over 24 atoms, and those with Pr, Nd or a noble gas.", "properties": {"work of separation": {"bar": "missed, with an error in a change of 1.18 J/m², against a bar of 0.45 and 1.44 for predicting no change", "least_change_taken_as_resolved": "1.45 J/m²"}, "contact potential": {"bar": "missed, with an error in a change of 0.41 eV, against a bar of 0.30 and 0.82 for predicting no change", "least_change_taken_as_resolved": "0.45 eV"}}}, "warnings": ["The 4f electrons of Nd are held in the core, as for a trivalent atom, by pslibrary's PAW files with an added f projector that was set by agreement with VASP.", "Nothing tests how far the two crystals would react in time, or whether this interface could be grown. Other faces, endings or oxygen contents can give very different values."], "caution": "Some of these results are doubtful; see the notes after them.", "substrate": {"formula": "NdSb", "space_group": "Fm-3m", "lattice_lengths_A": [6.386, 6.386, 6.386], "face": "(100)", "cells_in_the_ending": 1, "outer_planes_before_relaxing": "NdSb, NdSb at 3.2 Å", "on_the_relaxed_bare_face": "each element's outermost atom lies at a depth of 0.0 Å for Sb and 0.2 Å for Nd", "bare_work_function_eV": 3.98}, "film": {"formula": "Cu2SnTe3", "space_group": "Imm2", "lattice_lengths_A": [4.349, 12.919, 6.039], "face": "(010)", "cells_in_the_ending": 1, "outer_planes_before_relaxing": "CuTe, SnTe at 2.3 Å", "on_the_relaxed_bare_face": "each element's outermost atom lies at a depth of 0.0 Å for Te, 0.7 Å for Cu and 2.4 Å for Sn", "note": "The lattice lengths are the unstrained crystal's, and the bare levels the strained film's.", "bare_work_function_eV": 4.69}, "fit": "3 cells of Cu₂SnTe₃(010) on 4 of NdSb(100), with [100] along [011], in 81.6 Å² and 68 atoms; the film is strained by +3.8% and −0.3% in the plane and −0.9% along its normal", "values": {"work_of_separation_J_per_m2": 0.68, "shortest_distance_across_A": 2.58, "contact_potential_eV": 0.72}, "standard_errors": {"contact_potential_eV": 0.08}, "definitions": {"work_of_separation_J_per_m2": "The energy to part the interface into two relaxed slabs, with the film still strained.", "shortest_distance_across_A": "The shortest distance between an atom of the substrate and one of the film.", "contact_potential_eV": "The film's work function less the substrate's, on the bare faces that join.", "standard_errors": "Rough allowances for tied endings, a field in a slab, charge in r²SCAN's bands or a semimetal's gap on the k-mesh. They aren't statistical, and leave out the method's own error."}, "search": ["the learned potential PET-MAD, with D3's dispersion, relaxed 32 placings, and has a work of separation of 0.75 J/m² for this one", "NdSb ends, before relaxing and in one cell of its face, in NdSb, NdSb at 3.2 Å", "Cu₂SnTe₃ ends, before relaxing and in one cell of its face, in CuTe, SnTe at 2.3 Å", "the potential has no spin, and was given La in place of Nd"], "other_endings": [], "bonding": "shortest distance across 2.58 Å (Cu–Sb, the film's atom first); contacts within 1.17 times their covalent radii and 0.7 Å of both atoms' shortest: Cu–Sb 3.7 per nm² at 2.58–2.66 Å, Te–Nd 3.7 per nm² at 3.14–3.33 Å", "structure": {"cell_A": [[4.516, 0.0, 0.0], [0.0, 18.063, 0.0], [0.0, 0.0, 38.4]], "symbols": "Nd Sb Nd Sb Nd Sb Nd Sb Nd Sb Nd Sb Nd Sb Nd Sb Nd Sb Nd Sb Nd Sb Nd Sb Nd Sb Nd Sb Nd Sb Nd Sb Te Cu Sn Te Cu Te Te Cu Sn Te Cu Te Te Cu Sn Te Cu Te Te Cu Sn Te Cu Te Te Cu Sn Te Cu Te Te Cu Sn Te Cu Te", "substrate_atoms": 32, "positions_from_the_learned_potential_A": [[2.26, 2.28, 7.6], [4.51, 0.02, 7.45], [4.52, 0.01, 10.76], [2.25, 2.27, 10.78], [2.26, 2.27, 14.03], [0.0, 18.06, 13.98], [0.01, 0.06, 17.23], [2.26, 2.29, 17.24], [2.26, 6.79, 7.6], [4.51, 4.53, 7.45], [4.52, 4.53, 10.76], [2.25, 6.79, 10.78], [2.26, 6.77, 14.0], [0.0, 4.52, 14.02], [0.01, 4.46, 17.31], [2.26, 6.66, 17.15], [2.26, 11.31, 7.6], [4.51, 9.05, 7.45], [4.52, 9.04, 10.76], [2.25, 11.3, 10.78], [2.26, 11.29, 14.05], [0.0, 9.03, 14.06], [0.01, 8.97, 17.37], [2.26, 11.21, 17.26], [2.26, 15.82, 7.6], [4.51, 13.56, 7.45], [4.52, 13.56, 10.76], [2.25, 15.82, 10.78], [2.26, 15.82, 14.08], [0.0, 13.56, 14.05], [0.01, 13.56, 17.33], [2.26, 15.85, 17.46], [2.22, 10.0, 30.95], [4.48, 15.06, 30.28], [2.23, 11.4, 28.59], [4.48, 13.18, 28.58], [4.48, 14.57, 26.4], [2.22, 9.83, 26.28], [4.49, 12.76, 24.62], [2.23, 11.53, 24.35], [4.5, 14.47, 22.49], [2.24, 10.24, 22.11], [2.23, 11.6, 19.81], [4.49, 12.74, 20.35], [2.22, 3.98, 30.95], [4.48, 9.04, 30.28], [2.23, 5.38, 28.59], [4.48, 7.16, 28.58], [4.48, 8.55, 26.4], [2.22, 3.81, 26.28], [4.48, 6.73, 24.55], [2.22, 5.43, 24.23], [4.5, 8.52, 22.47], [2.22, 4.28, 21.84], [2.21, 5.93, 19.7], [4.47, 7.12, 20.08], [2.22, 16.02, 30.95], [4.48, 3.02, 30.28], [2.23, 17.42, 28.59], [4.48, 1.14, 28.58], [4.48, 2.53, 26.4], [2.22, 15.86, 26.28], [4.49, 0.86, 24.47], [2.23, 17.6, 24.36], [4.48, 2.46, 22.16], [2.25, 16.17, 22.17], [2.25, 17.2, 19.72], [4.51, 0.33, 20.32]], "relaxed_positions_A": [[2.26, 2.28, 7.6], [4.51, 0.02, 7.45], [4.52, 0.01, 10.76], [2.25, 2.27, 10.78], [2.26, 2.25, 13.97], [-0.0, 18.06, 13.93], [-0.0, 0.06, 17.11], [2.26, 2.29, 17.17], [2.26, 6.79, 7.6], [4.51, 4.53, 7.45], [4.52, 4.53, 10.76], [2.25, 6.79, 10.78], [2.26, 6.76, 13.94], [-0.0, 4.51, 13.93], [-0.0, 4.45, 17.06], [2.26, 6.66, 17.07], [2.26, 11.31, 7.6], [4.51, 9.05, 7.45], [4.52, 9.04, 10.76], [2.25, 11.3, 10.78], [2.26, 11.29, 14.0], [-0.0, 9.02, 13.99], [-0.0, 8.96, 17.19], [2.26, 11.2, 17.2], [2.26, 15.82, 7.6], [4.51, 13.56, 7.45], [4.52, 13.56, 10.76], [2.25, 15.82, 10.78], [2.26, 15.83, 14.02], [-0.0, 13.56, 13.99], [0.0, 13.54, 17.19], [2.26, 15.83, 17.34], [2.24, 10.03, 30.86], [4.49, 15.09, 30.19], [2.24, 11.43, 28.51], [4.5, 13.21, 28.5], [4.49, 14.6, 26.32], [2.23, 9.87, 26.2], [4.49, 12.81, 24.54], [2.24, 11.58, 24.29], [4.5, 14.5, 22.39], [2.24, 10.29, 22.06], [2.23, 11.62, 19.75], [4.49, 12.76, 20.24], [2.24, 4.01, 30.86], [4.49, 9.07, 30.19], [2.24, 5.41, 28.51], [4.5, 7.19, 28.5], [4.49, 8.58, 26.32], [2.23, 3.84, 26.2], [4.49, 6.76, 24.48], [2.23, 5.49, 24.16], [4.5, 8.54, 22.37], [2.23, 4.31, 21.78], [2.22, 5.95, 19.63], [4.48, 7.15, 19.98], [2.24, 16.05, 30.86], [4.49, 3.05, 30.19], [2.24, 17.45, 28.51], [4.5, 1.17, 28.5], [4.49, 2.56, 26.32], [2.23, 15.89, 26.2], [4.49, 0.89, 24.39], [2.24, 17.63, 24.27], [4.49, 2.45, 22.05], [2.24, 16.21, 22.06], [2.25, 17.21, 19.55], [4.51, 0.29, 20.23]], "largest_force_eV_per_A": 0.03}, "notes_on_the_results": {"warnings": ["NdSb has few states at its Fermi level, which its faces, strain or doping can therefore move, and it's calculated without spin–orbit coupling.", "Cu₂SnTe₃ has few states at its Fermi level, which its faces, strain or doping can therefore move, and it's calculated without spin–orbit coupling. On this k-mesh its slab shows a gap of 0.15 eV, within which that level is unsure, and the standard errors allow half of it."]}, "run_times": ["structure search with the learned potential PET-MAD and D3 (68 atoms): 94 s on 16 vCPUs (AMD EPYC).", "r²SCAN+rVV10 relaxation of a slab in our DFT code, 3 runs (32 to 68 atoms): 47 to 186 s each on 16 vCPUs (AMD EPYC, Intel Xeon).", "r²SCAN+rVV10 single point of a slab in our DFT code (68 atoms): 331 s on 60 vCPUs (Intel Xeon).", "r²SCAN+rVV10 single point of a slab in our DFT code, 2 runs (32 to 36 atoms): 124 to 202 s each on 16 vCPUs (AMD EPYC)."]}